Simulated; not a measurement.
{"formula": "C18H16ClN3O2", "space_group": "P-1", "property": "spin–orbit splittings at the band edges", "method": {"name": "r²SCAN with spin–orbit coupling", "program": "dft", "known_error": "In our tests on 11 semiconductors with no atom heavier than tellurium, r²SCAN's split-off energies were typically 5% under the measured ones (in Carrier and Wei, arXiv:cond-mat/0403409), while its gaps are usually too narrow, and its spin splittings have had only one test against measurement (Sakano et al., arXiv:1205.3005)."}, "notes": ["The bands, and so the gap, were made self-consistent with spin–orbit coupling, with no atom moved.", "The crystal has an inversion, which with time reversal keeps every level twofold, so no band's spins are split.", "Coordinates of k are in the reciprocal axes of the conventional cell.", "The remaining notes are on the crystal's structure and ground state.", "In a crystal of molecules, the gap in r²SCAN+rVV10 was typically 35 to 45% narrower than by G₀W₀ in our tests."], "values": {"r²SCAN_gap_without_the_coupling_eV": 3.13, "r²SCAN_gap_with_the_coupling_eV": 3.13, "valence_top_at": "near k = (0.5, 0.42, 0)", "conduction_bottom_at": "near k = (0.25, 0.5, 0.58)", "valence_spin_splitting_meV": 0, "valence_spin_splitting_coefficient_α_eV_Å": 0, "conduction_spin_splitting_meV": 0, "conduction_spin_splitting_coefficient_α_eV_Å": 0}, "structure": {"cell": {"a": 7.624, "b": 9.866, "c": 10.851, "alpha": 78.77, "beta": 90.04, "gamma": 78.14}, "sites": [["C", "2i", 0.0095, 0.1872, 0.3752], ["C", "2i", 0.0141, 0.7692, 0.8513], ["C", "2i", 0.0647, 0.729, 0.7387], ["C", "2i", 0.1137, 0.1066, 0.1483], ["C", "2i", 0.1333, 0.062, 0.3757], ["C", "2i", 0.1764, 0.0664, 0.031], ["C", "2i", 0.1854, 0.0223, 0.2632], ["C", "2i", 0.1898, 0.1594, 0.7021], ["C", "2i", 0.2669, 0.4662, 0.0803], ["C", "2i", 0.2924, 0.9418, 0.0139], ["C", "2i", 0.3122, 0.959, 0.8856], ["C", "2i", 0.3459, 0.2279, 0.6635], ["C", "2i", 0.3777, 0.3518, 0.1786], ["C", "2i", 0.3785, 0.6403, 0.3959], ["C", "2i", 0.4035, 0.3124, 0.7373], ["C", "2i", 0.417, 0.8646, 0.8116], ["C", "2i", 0.4235, 0.7208, 0.4779], ["C", "2i", 0.4359, 0.2114, 0.5541], ["H", "2i", 0.029, 0.7804, 0.5371], ["H", "2i", 0.0718, 0.7049, 0.9401], ["H", "2i", 0.0651, 0.2386, 0.6943], ["H", "2i", 0.162, 0.6314, 0.7396], ["H", "2i", 0.1915, -0.0047, 0.4638], ["H", "2i", 0.1771, 0.0834, 0.6442], ["H", "2i", 0.1766, 0.5393, 0.1273], ["H", "2i", 0.1863, 0.4217, 0.0217], ["H", "2i", 0.2853, 0.9264, 0.2645], ["H", "2i", 0.2951, 0.2944, 0.2422], ["H", "2i", 0.3388, 0.3276, 0.8243], ["H", "2i", 0.3521, 0.8496, 0.0829], ["H", "2i", 0.351, 0.5265, 0.0205], ["H", "2i", 0.3526, 0.7316, 0.5629], ["H", "2i", 0.3982, 0.1464, 0.493], ["H", "2i", 0.4642, 0.3947, 0.2341], ["O", "2i", 0.4204, 0.889, 0.6973], ["O", "2i", 0.4903, 0.2521, 0.114], ["N", "2i", 0.127, 0.1543, 0.9196], ["N", "2i", 0.2087, 0.0874, 0.8331], ["N", "2i", 0.4596, 0.623, 0.2913], ["Cl", "2i", 0.2006, 0.5532, 0.4308]], "relaxed_in": "r²SCAN+rVV10", "starting_structure": "a measured one from the Crystallography Open Database"}, "ground_state": {"method": "r²SCAN+rVV10", "program": "dft", "energy_above_hull_meV_per_atom": 250, "magnetic_order": "none"}, "notes_on_the_results": {"notes": ["Without the coupling, neither edge is a threefold level that lies clear of the other bands, so no split-off energy is given.", "The remaining notes are on the crystal's structure and ground state.", "Its volume ends 7% smaller than in the measured structure from which it began. The calculation leaves out thermal and zero-point expansion."]}, "run_times": {"this_property": ["r²SCAN single point, 2 runs (80 atoms): 14 s (12 k-points) and 33 s (60 k-points) on 16 vCPUs (Intel Xeon).", "r²SCAN single point with band energies, 3 runs (80 atoms, 12 k-points): from 42 s (bands at 30 k-points) to 44 s (bands at 52 k-points) on 16 vCPUs (Intel Xeon), summing to 2.2 min.", "r²SCAN+SOC single point with band energies (80 atoms, 12 k-points, with a search for the band edges over many further k-points): 67 s on 16 vCPUs (Intel Xeon).", "Together these used 65 vCPU-minutes."]}}